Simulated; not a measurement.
{"stack_from_the_bottom_up": "C54 TiSi2(001) | about 7.5 C atoms per nm² | Mo(110)", "subject": "The electrical resistance and the adhesion of a join that holds foreign atoms, such as an etch, a precursor or the air leaves, as at the floor of a via in a chip's wiring.", "series": ["C54 TiSi2(001) | about 7.5 C atoms per nm² | another conductor (what changes is that conductor, and with it the match of the lattices)", "Mo(110) | about 7.5 C atoms per nm² | another conductor (what changes is that conductor, and with it the match of the lattices)", "About 7.5 foreign atoms per nm² between C54 TiSi2(001) and Mo(110) (what changes is their element)"], "method": {"structure": "Plane-wave PAW r²SCAN in our DFT code, at 0 K, with a smooth cutoff centred on 450 eV and no spin–orbit coupling. The slab has 120 atoms and 78 Å², with vacuum beyond it and a dipole correction. Its crystals share one plane lattice, at which each bulk was relaxed along the normal. Each lead's outer planes keep that bulk's spacing, and the upper ones move as one block. The rest was relaxed with 12 k-points in the plane and 0.2 eV of Gaussian smearing, without spin.", "search": "The learned potentials PET-MAD-XS and PET-MAD proposed forms, in 2,430 relaxations and short anneals. Those varied each crystal's translation and twin, the foreign atoms' places, those of a compound's unlike atoms, and the number of each lead's atoms at its face (by whole formula units), which come from or go to its bulk. The first, independent searches ended 0.00, 0.06, 0.16 and 0.27 J/m² over PET-MAD's lowest, and others went on from their forms, so a lower one may well exist. r²SCAN relaxed 14 forms, and the lowest that kept both leads' crystals whole is given, whose start PET-MAD had put 0.02 J/m² over its own. The faces, their orientation and the repeat were chosen, and the foreign atoms were kept at the join and from forming a gas's molecules, so their loss wasn't tried.", "resistance": "Landauer transmission at zero bias between two semi-infinite perfect crystals, from plane-wave PAW DFT in our DFT code, in r²SCAN, PBEsol and LAK (the meta-GGA of Lebeda, Aschebrock and Kümmel), all on one structure. The junction's potential comes from a slab of 235 atoms, with about 15 Å or more of each crystal, k-points that span 38 Å or more, a Gaussian smearing of 0.1 eV and no search for lower electronic states. Each crystal's potential comes from a bulk run of its own. The plane waves fade out smoothly around 450 eV in r²SCAN, 390 eV in PBEsol and 570 eV in LAK. The conductance per area, G, is averaged over the electrons' energies at 300 K, with the atoms at rest, and is summed over 62 inequivalent k-points in r²SCAN, on a fixed mesh of 12×10. With G₁ and G₂ the perfect crystals' ballistic conductances, the specific resistance is 1/G − (1/G₁ + 1/G₂)/2, a formula that takes the arriving electrons' directions to be randomised. 1 fΩ m² is 10⁻¹⁵ Ω m².", "adhesion": "The work of separation is the least that was found for a cut at the join, with the foreign atoms free to take any place on either face, so a fast crack may need more. The leads' atoms only relax after each such move, though that can rebuild a face. None comes from or goes to the bulk on parting, so the faces keep any vacancies of the join. The potentials relaxed 700 partings, and r²SCAN their best 6. Those came from two independent searches, whose works agreed within 0.01 J/m². They tried other places for the foreign atoms only in cuts that ran among them or within about a plane of the nearest, though then from any depth, and only relaxed the other cuts. Since that had left out the weakest of their cuts, two more searches tried other places there too, in 630 partings. r²SCAN relaxed 6 of those, and the lowest is given, as it needs 0.09 J/m² (3.0%) less on the relaxations' k-points. The other search of that cut ended 0.09 J/m² higher. Each half keeps the stack's plane lattice, and was shaken and relaxed by r²SCAN, with no other search for reconstructions. The energies are single points with 24 k-points and 0.15 eV of smearing, extrapolated to none, each with a search for lower electronic states, which tries other magnetic orders in r²SCAN only. PBEsol and RPBE use r²SCAN's structures, scaled evenly to their own mean volume of the two leads."}, "checks_and_errors": {"resistance": "This method missed its lab check. On sharp joins of 27 pairs of elemental metals, the main method differed from the resistances measured in cold, mostly sputtered multilayers by a factor of 1.8 on average, with 16 too high, and several off by over threefold. A magnet counted by a quarter of the sum of its two spins' resistances. Without the 4 pairs that mix most in those samples the mean factor was 1.6. Where two pairs' measurements differ by over 75%, it ordered them rightly 83% of the time. Through a layer of h-BN it was many orders of magnitude under the one measurement, whose transferred sheet may not have been in clean contact. We found no usable measurement for a conducting liner, a residue or a compound's join. As a second code, SIESTA with TBtrans repeated 88 of our smaller junctions in PBEsol, on the same structures and by the same formula. Of those, 53 had a liner or residue, and 81 were drawn at random. It gave no result on 2 more. It hadn't finished 2 more. Our DFT code's whole resistance differed from SIESTA's by a median 1.9%, and by at most 17%.", "adhesion": "Works of adhesion missed our lab check, on 12 similar pairs, nearly all with Cu. Clean cells at 0 K differed from the measurements, most of which were made hot, by 99% of their size on average (10 too high).", "our_tests_of_these_stacks": "In 12 stacks, longer leads with refined k-points moved the resistance by under 4%, but by 9% through graphene. In eight, denser k-points moved the work by under 1%. The structure is far less sure. Nearly tied forms have differed twofold in resistance. In ten such joins a repeat of 1.6 to 2 times the area, with nearly the same amount, changed the resistance by a median 11% and by up to 33%. It changed the work by a median 11% and by up to 43%, except that the weakest join's doubled. Those changes include any misses of the searches. In 12 drawn at random, a search of twice the effort from another seed ended over 0.01 J/m² lower twice and higher twice, by up to 0.09 J/m² (about 4% of a typical work). ", "limits": "A join with foreign atoms is in the lowest form that was found with the conductors' faces free to rearrange, and not as a process would leave it. Leads of one conductor are aligned or twinned, so their clean join has no ordinary grain boundary and little or no resistance, whereas two conductors' has its own. The repeat is too small for wide islands. Semilocal functionals can make an oxide or a halide conduct too well."}, "layers_in_r²SCAN": {"lower TiSi2": {"crystal": "C54", "axes_of_its_indices_A": [4.8, 8.2, 8.5], "surface_cells": 4, "principal_strains_in_the_plane_percent": [1.0, -1.9], "strain_along_the_normal_percent": 0.0}, "C": {"atoms": {"C": 6}, "atoms_per_nm2": 7.7, "range_of_their_heights_A": 1.16}, "upper Mo": {"crystal": "bcc", "surface_cells": 11, "principal_strains_in_the_plane_percent": [2.0, -1.0], "strain_along_the_normal_percent": -0.5, "least_angle_between_its_closest_rows_and_those_of_the_crystal_below_deg": 13}, "atoms_added_to_the_lower_and_the_upper_lead's_perfect_face": [0, -1]}, "resistance": {"by_method": {"r²SCAN": {"specific_resistance_fOhm_m2": 1.99, "conductance_per_fOhm_m2": 0.2976, "perfect_crystal's_ballistic_conductance_per_fOhm_m2": {"lower TiSi2": 0.532, "upper Mo": 1.15}, "percent_of_channels_reflected": {"lower TiSi2": 44.1, "upper Mo": 74.2}, "percent_that_must_reflect_for_want_of_a_channel_at_the_same_wavevector_of_this_cell": {"lower TiSi2": 0.0, "upper Mo": 54.0}, "change_in_the_resistance_on_every_other_k_point_percent": 2.3}, "PBEsol": {"specific_resistance_fOhm_m2": 1.95, "conductance_per_fOhm_m2": 0.3023, "perfect_crystal's_ballistic_conductance_per_fOhm_m2": {"lower TiSi2": 0.531, "upper Mo": 1.19}, "percent_of_channels_reflected": {"lower TiSi2": 43.0, "upper Mo": 74.6}, "percent_that_must_reflect_for_want_of_a_channel_at_the_same_wavevector_of_this_cell": {"lower TiSi2": 0.0, "upper Mo": 55.0}, "change_in_the_resistance_on_every_other_k_point_percent": 2.2}, "LAK": {"specific_resistance_fOhm_m2": 2.02, "conductance_per_fOhm_m2": 0.2929, "perfect_crystal's_ballistic_conductance_per_fOhm_m2": {"lower TiSi2": 0.534, "upper Mo": 1.1}, "percent_of_channels_reflected": {"lower TiSi2": 45.2, "upper Mo": 73.4}, "percent_that_must_reflect_for_want_of_a_channel_at_the_same_wavevector_of_this_cell": {"lower TiSi2": 0.0, "upper Mo": 51.0}, "change_in_the_resistance_on_every_other_k_point_percent": 3.2}}, "range_across_methods_as_percent_of_their_mean": 3.9, "what_it_adds_to_a_via_of_10_by_10_nm_in_r²SCAN_ohm": 19.9}, "adhesion": {"the weakest cut": {"work_of_separation_J_m2": {"r²SCAN": 2.97, "PBEsol": 3.49, "RPBE": 2.59}, "C_atoms_on_each_half": {"lower": 2, "upper": 4}, "outer_layers_of_each_relaxed_half_ending_at_its_face": {"lower": "8 Si + 4 Ti / 8 Si + 4 Ti + 2 C / 1 Si", "upper": "1 C / 10 Mo + 3 C (over 0.8 Å) / 7 Si + 4 Ti (over 1.1 Å)"}, "work_functions_of_the_parted_faces_in_r²SCAN_eV": {"lower half": 4.43, "upper half": 4.28}}}, "other_low_forms": [{"r²SCAN_energy_over_the_given_form_J_m2": 0.012, "atoms_added_to_the_lower_and_the_upper_lead's_perfect_face": [0, -2], "r²SCAN_specific_resistance_fOhm_m2": 2.16}, {"r²SCAN_energy_over_the_given_form_J_m2": 0.022, "r²SCAN_specific_resistance_fOhm_m2": 1.92}], "with_copper_for_comparison": {"Cu(111) | about 7.5 C atoms per nm² | Cu(111)": {"specific_resistance_fOhm_m2": {"r²SCAN": 0.567, "PBEsol": 0.557, "LAK": 0.581}, "work_of_separation_J_m2": {"r²SCAN": 2.4, "PBEsol": 2.69, "RPBE": 1.56}}}, "bonds_and_charges_in_r²SCAN": {"C": {"its_atoms": {"C": {"atoms": 6, "mean_bader_charge_e": -1.5}}, "their_neighbours": {"C-C": {"shortest_A": 3.1}, "C-Si": {"shortest_A": 2.92}, "C-Ti": {"shortest_A": 2.21, "within_2.65_A": {"for_each_atom": 0.5, "mean_A": 2.29}}, "C-Mo": {"shortest_A": 2.01, "within_2.65_A": {"for_each_atom": 5.8, "mean_A": 2.18}}}, "the_leads'_atoms_within_its_range_of_heights": {"Mo": {"atoms": 5, "mean_bader_charge_e": 0.54}}, "the_leads'_atoms_that_it_touches_beyond_that_range": {"Ti": {"atoms": 3, "mean_bader_charge_e": 1.3}, "Mo": {"atoms": 14, "mean_bader_charge_e": 0.42}}}, "the leads' deeper relaxed planes": {"lower TiSi2": {"Si": {"atoms": 16, "mean_bader_charge_e": -0.62}, "Ti": {"atoms": 8, "mean_bader_charge_e": 1.24}}, "upper Mo": {"Mo": {"atoms": 13, "mean_bader_charge_e": 0.02}}}, "net_bader_charge_e_per_nm2": {"C": -11.6}}, "notes": ["From the bottom up, the repeat's layers of atoms around the C are 8 Si + 4 Ti / 10 Mo + 3 C / 3 C / 11 Mo / 11 Mo, with 2.2, 0.9, 1.5 and 2.2 Å between their mean heights. The plane there that the fewest bonds between the leads' atoms cross has 63% as many as in the lower crystal, counting a bond as fading from 2.8 to 3.12 Å.", "On parting, 5 Si + 1 Ti of the leads moved by over 1 Å (up to 1.6), and the work includes whatever that rebuilding gains."], "structure": {"about": "The relaxed slab. Its first 24 atoms and its next 22 are perfect crystal, which the lower and the upper lead continue.", "cell_A": [[8.2254, 0.0, 0.0], [0.3278, 9.4739, 0.0], [0.0, 0.0, 34.0]], "atoms_A": [["Si", 5.824, 9.444, 8.63], ["Si", 1.466, 2.339, 8.63], ["Si", 5.661, 4.707, 8.63], ["Si", 1.63, 7.076, 8.63], ["Si", 2.729, 0.03, 8.63], ["Si", 6.923, 2.398, 8.63], ["Si", 2.893, 4.767, 8.63], ["Si", 7.087, 7.135, 8.63], ["Ti", 4.195, 2.368, 8.623], ["Ti", 0.164, 4.737, 8.623], ["Ti", 4.359, 7.105, 8.623], ["Ti", 0.0, 0.0, 8.623], ["Si", 5.072, 8.319, 6.5], ["Si", 0.713, 1.214, 6.5], ["Si", 4.908, 3.582, 6.5], ["Si", 0.877, 5.951, 6.5], ["Si", 3.481, 1.155, 6.5], ["Si", 7.676, 3.523, 6.5], ["Si", 3.645, 5.892, 6.5], ["Si", 7.84, 8.26, 6.5], ["Ti", 6.21, 1.184, 6.507], ["Ti", 2.179, 3.553, 6.507], ["Ti", 6.374, 5.921, 6.507], ["Ti", 2.343, 8.29, 6.507], ["Mo", 5.418, 6.075, 24.114], ["Mo", 6.256, 8.659, 24.114], ["Mo", 6.765, 1.769, 24.114], ["Mo", 7.602, 4.353, 24.114], ["Mo", 8.439, 6.936, 24.114], ["Mo", 0.723, 0.046, 24.114], ["Mo", 1.56, 2.63, 24.114], ["Mo", 2.398, 5.214, 24.114], ["Mo", 3.235, 7.798, 24.114], ["Mo", 3.744, 0.908, 24.114], ["Mo", 4.581, 3.491, 24.114], ["Mo", 3.908, 5.645, 26.33], ["Mo", 4.745, 8.228, 26.33], ["Mo", 5.254, 1.338, 26.33], ["Mo", 6.092, 3.922, 26.33], ["Mo", 6.929, 6.506, 26.33], ["Mo", 7.766, 9.09, 26.33], ["Mo", 8.275, 2.2, 26.33], ["Mo", 0.887, 4.783, 26.33], ["Mo", 1.724, 7.367, 26.33], ["Mo", 2.234, 0.477, 26.33], ["Mo", 3.071, 3.061, 26.33], ["Si", 0.871, 6.037, 15.174], ["Si", 5.198, 8.449, 14.999], ["Si", 0.75, 0.993, 15.052], ["Si", 4.795, 3.606, 15.101], ["Si", 7.783, 8.253, 15.142], ["Si", 3.502, 1.069, 14.993], ["Si", 7.79, 3.701, 15.163], ["Si", 3.508, 5.842, 15.039], ["Ti", 2.435, 8.255, 14.914], ["Ti", 6.273, 1.384, 15.094], ["Ti", 2.179, 3.402, 15.203], ["Ti", 6.243, 5.914, 15.085], ["Si", 3.765, 8.268, 12.82], ["Si", 7.619, 1.154, 12.91], ["Si", 3.524, 3.518, 12.941], ["Si", 7.778, 5.851, 12.96], ["Si", 0.932, 8.352, 12.87], ["Si", 4.859, 1.226, 12.882], ["Si", 0.807, 3.58, 12.967], ["Si", 4.952, 5.937, 12.928], ["Ti", 2.101, 1.178, 12.881], ["Ti", 6.302, 3.541, 12.98], ["Ti", 2.221, 5.953, 12.894], ["Ti", 6.491, 8.257, 12.873], ["Si", 2.972, 7.136, 10.757], ["Si", 6.845, 0.049, 10.77], ["Si", 2.809, 2.412, 10.772], ["Si", 6.989, 4.767, 10.806], ["Si", 1.712, 9.435, 10.76], ["Si", 5.593, 2.354, 10.784], ["Si", 1.547, 4.688, 10.79], ["Si", 5.734, 7.049, 10.766], ["Ti", 4.126, 0.014, 10.764], ["Ti", 0.091, 2.375, 10.787], ["Ti", 4.267, 4.735, 10.797], ["Ti", 8.46, 7.09, 10.781], ["Mo", 1.264, 7.838, 17.217], ["Mo", 2.298, 0.573, 17.283], ["Mo", 3.612, 4.65, 17.431], ["Mo", 4.212, 7.383, 16.997], ["Mo", 4.303, 2.1, 17.171], ["Mo", 6.341, 3.935, 17.397], ["Mo", 7.135, 6.697, 17.438], ["Mo", 6.424, 9.297, 17.229], ["Mo", 0.161, 2.142, 17.169], ["Mo", 0.884, 4.877, 17.45], ["Mo", 0.274, 6.879, 19.757], ["Mo", 0.644, 0.116, 19.624], ["Mo", 1.64, 2.683, 19.485], ["Mo", 2.464, 5.199, 19.837], ["Mo", 3.179, 7.874, 19.534], ["Mo", 3.716, 0.975, 19.8], ["Mo", 4.618, 3.452, 19.784], ["Mo", 5.402, 5.984, 19.548], ["Mo", 6.154, 8.588, 19.719], ["Mo", 6.707, 1.806, 19.539], ["Mo", 7.653, 4.337, 19.686], ["Mo", 6.929, 6.504, 21.879], ["Mo", 7.756, 9.102, 21.881], ["Mo", 8.276, 2.204, 21.852], ["Mo", 0.892, 4.759, 21.917], ["Mo", 1.722, 7.387, 21.906], ["Mo", 2.205, 0.496, 21.869], ["Mo", 3.06, 3.069, 21.938], ["Mo", 3.924, 5.666, 21.918], ["Mo", 4.72, 8.212, 21.909], ["Mo", 5.265, 1.319, 21.918], ["Mo", 6.104, 3.92, 21.882], ["C", 5.377, 5.735, 17.282], ["C", 7.897, 8.457, 18.447], ["C", 2.45, 6.401, 18.037], ["C", 4.535, 9.186, 18.158], ["C", 6.35, 1.811, 17.349], ["C", 2.131, 2.995, 17.378]]}, "run_times": ["r²SCAN relaxation of a bulk crystal, in our DFT code (6 atoms): 24 s on 16 vCPUs (AMD EPYC).", "r²SCAN relaxation of a bulk crystal, in our DFT code (1 atoms): 4 s on 8 vCPUs (AMD EPYC).", "r²SCAN relaxation of the bulk crystals on their common plane lattice, in our DFT code (6 atoms): 184 s on 16 vCPUs (Intel Xeon).", "search for the stack's forms with the learned potentials PET-MAD-XS and PET-MAD, 7 runs (120 atoms): 1,331 to 5,041 s each on 16 vCPUs (AMD EPYC, Intel Xeon).", "r²SCAN relaxation of the stack, in our DFT code, 14 runs (118 to 121 atoms): 408 to 1,346 s each on 16 vCPUs (AMD EPYC, Intel Xeon, Intel Xeon 6975P-C).", "r²SCAN single point of a strained bulk crystal, in our DFT code (1 atoms): 50 s on 16 vCPUs (AMD EPYC).", "r²SCAN single point, in our DFT code, 3 runs (119 to 120 atoms): 60 to 74 s each on one H100.", "search for the weakest cut with the learned potentials PET-MAD-XS and PET-MAD, 4 runs (120 atoms): 258 to 384 s each on 16 vCPUs (AMD EPYC, Intel Xeon).", "r²SCAN relaxation of one of the parted halves, in our DFT code, 24 runs (48 to 72 atoms): 41 to 974 s each on 16 vCPUs (AMD EPYC, AMD EPYC 9755, Intel Xeon, Intel Xeon 6975P-C).", "r²SCAN single point, in our DFT code, 2 runs (51 to 69 atoms): 1,286 to 1,434 s each on 16 vCPUs (Intel Xeon).", "PBEsol relaxation of a bulk crystal, in our DFT code (6 atoms): 32 s on 16 vCPUs (AMD EPYC).", "PBEsol relaxation of a bulk crystal, in our DFT code (1 atoms): 6 s on 8 vCPUs (AMD EPYC).", "PBEsol single point, in our DFT code, 2 runs (51 to 69 atoms): 146 to 582 s each on 16 vCPUs (AMD EPYC, Intel Xeon).", "RPBE relaxation of a bulk crystal, in our DFT code (6 atoms): 37 s on 16 vCPUs (AMD EPYC).", "RPBE relaxation of a bulk crystal, in our DFT code (1 atoms): 6 s on 8 vCPUs (AMD EPYC).", "RPBE single point, in our DFT code, 2 runs (51 to 69 atoms): 381 to 539 s each on 16 vCPUs (AMD EPYC, Intel Xeon).", "PBEsol single point, in our DFT code (120 atoms): 36 s on one H100.", "RPBE single point, in our DFT code (120 atoms): 34 s on one H100.", "r²SCAN transmission in our DFT code, 3 runs (234 to 235 atoms): 102 to 121 s each on one H100.", "PBEsol transmission in our DFT code (235 atoms): 96 s on one H100.", "LAK transmission in our DFT code (235 atoms): 154 s on one H100."]}